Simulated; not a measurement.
{"formula": "Ba8PdAu2", "space_group": "C2/m", "property": "electric field gradients and quadrupole couplings", "method": {"name": "r²SCAN", "program": "our DFT code", "known_error": "These runs use's own PAW data, which differ from the ground state's."}, "notes": ["The gradients are for atoms at rest. Vzz is the tensor's principal value of largest size. A coupling is the size of eQVzz/h, for the isotope's tabulated quadrupole moment Q (Stone, IAEA, INDC(NDS)-0833, 2021). A site's number counts its element's sites in the structure's order.", "Spin–orbit coupling is left out, which can move the gradients at and beside Au. In our tests it moved some heavy elements' by next to nothing, and Bi's in Bi₂Se₃ by over half."], "caution": "Some of these results are doubtful; see the notes after them.", "structure": {"cell": {"a": 14.066, "b": 10.172, "c": 7.953, "beta": 108.28}, "sites": [["Ba", "4i", 0.1357, 0, 0.7523], ["Ba", "4i", 0.4259, 0, 0.2413], ["Ba", "8j", 0.1457, 0.2062, 0.2512], ["Pd", "2a", 0, 0, 0], ["Au", "4i", 0.3105, 0, 0.5422]], "relaxed_in": "r²SCAN", "starting_structure": "a calculated one from the Alexandria database"}, "values": {"sites": {"Ba1": {"Vzz_1e21_V_per_m2": -7.66, "asymmetry": 0.2, "isotope": "137Ba", "quadrupole_coupling_size_MHz": 43.7, "highest_NQR_line_MHz": 22.0}, "Ba2": {"Vzz_1e21_V_per_m2": -3.59, "asymmetry": 0.25, "isotope": "137Ba", "quadrupole_coupling_size_MHz": 20.5, "highest_NQR_line_MHz": 10.4}, "Ba3": {"Vzz_1e21_V_per_m2": 5.46, "asymmetry": 0.85, "isotope": "137Ba", "quadrupole_coupling_size_MHz": 31.2, "highest_NQR_line_MHz": 17.4}, "Pd": {"Vzz_1e21_V_per_m2": -3.59, "asymmetry": 0.92, "isotope": "105Pd", "quadrupole_coupling_size_MHz": 57.3, "highest_NQR_line_MHz": 15.3}, "Au": {"Vzz_1e21_V_per_m2": -6.79, "asymmetry": 0.19, "Vzz_axis": "at 77° to its shortest bond (to Ba)", "isotope": "197Au", "quadrupole_coupling_size_MHz": 89.8, "highest_NQR_line_MHz": 45.2}}}, "ground_state": {"method": "r²SCAN", "program": "our DFT code", "energy_above_hull_meV_per_atom": null, "magnetic_order": "none", "kind_of_order_is_decided_in_this_method": false}, "notes_on_the_results": {"notes": ["By Löwdin's projections in our DFT code, Au's d orbitals hold 9.70 electrons, and dxy + dx²−y² − (dxz + dyz)/2 − dz² is −0.01, with z along the axis of Vzz. These counts move charge from anions to cations, so they compare only between sites with like neighbours, and to about 0.03 electron. A positive imbalance makes Vzz more positive, but uneven p orbitals, which aren't counted, often outweigh it.", "The gradient at Pd is what is left of large parts that cancel. In our repeats of gradients over 0.3 × 10²¹ V/m² that passed our other checks, our DFT code's and VASP's sizes differed by over a quarter at 3 of 36 sites of Pd.", "The gradient at Au is less sure than the known error says. Those of linear gold(I) were 11 to 38% too small, and those of square-planar gold(III) up to 1.9 mm/s off, most of all where the measured one is near zero.", "At Ba1, Ba2, Ba3 and Pd, a coarser mesh of k-points may change the gradient by up to a quarter, or by 0.04 × 10²¹ V/m² where it is small.", "Where the asymmetry is near 1, Vzz's sign and axis say little.", "The remaining notes are on the crystal's structure and ground state.", "We don't give the energy above the hull, which is in doubt."]}, "run_times": {"this_property": ["Our DFT code, r²SCAN single point with electric field gradients (11 atoms, 384 k-points): 1.7 min on 4 vCPUs (Intel Xeon).", "Our DFT code, r²SCAN single point with electric field gradients on a coarser k-mesh as a check (11 atoms, 175 k-points): 60 s on 4 vCPUs (Intel Xeon).", "Our DFT code, r²SCAN single point (11 atoms, 175 k-points): 25 s on 16 vCPUs (AMD EPYC).", "Together these used 17 vCPU-minutes."]}}